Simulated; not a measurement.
{"series": "β-Hydride elimination from iBu in MH2(iBu), in the gas", "what_changes": "the central atom, M", "about": "These values are gathered from the members' own records, and the series may have further members that aren't given here. A pair of members is compared in the methods that have both. The methods disagree on it if two put it in opposite orders, each by more than any stated margin, and it's otherwise too close to tell if one is within that margin. Signs are counted likewise. A percentage is null where the mean size is within the margin. Agreement between methods doesn't show that they're right.", "quantities": [{"quantity": "the reaction's enthalpy at 298 K, in kJ/mol", "methods_and_checks": ["Single points, in Gaussian bases, on PBE0-D3(BJ) structures, with shared vibrational and spin–orbit terms. CCSD(T) is in a triple-zeta basis, with MP2's correction to quadruple zeta. A member may never have been made. The check that follows covers only the members that are marked as within it. On 16 measured enthalpies of reductive elimination (of H2, CH4, SiH4 or a halogen, mostly from groups 13 and 14), ωB97M-V is off by a mean of 11 kJ/mol (3.7%), and passes the marks that were set beforehand."], "members": [{"member": "BH2(iBu)", "ωB97M-V": 123.1, "PBE0-D3(BJ)": 134.2, "r²SCAN-D4": 126.1, "ωB97M(2)": 122.6, "CCSD(T)": 117.3}, {"member": "AlH2(iBu)", "ωB97M-V": 103.6, "PBE0-D3(BJ)": 112.8, "r²SCAN-D4": 104.8, "ωB97M(2)": 102.7, "CCSD(T)": 99.3}, {"member": "GaH2(iBu)", "ωB97M-V": 93.3, "PBE0-D3(BJ)": 102.6, "r²SCAN-D4": 93.9, "ωB97M(2)": 96.0, "CCSD(T)": 95.7}, {"member": "InH2(iBu)", "ωB97M-V": 82.9, "PBE0-D3(BJ)": 91.7, "r²SCAN-D4": 83.0, "ωB97M(2)": 86.6, "CCSD(T)": 86.5}, {"member": "PH2(iBu)", "ωB97M-V": 78.2, "PBE0-D3(BJ)": 88.4, "r²SCAN-D4": 77.9, "ωB97M(2)": 80.3, "CCSD(T)": 76.9}, {"member": "AsH2(iBu)", "ωB97M-V": 75.0, "PBE0-D3(BJ)": 84.4, "r²SCAN-D4": 74.4, "ωB97M(2)": 79.0, "CCSD(T)": 76.4}, {"member": "SbH2(iBu)", "ωB97M-V": 79.7, "PBE0-D3(BJ)": 88.9, "r²SCAN-D4": 79.5, "ωB97M(2)": 84.0, "CCSD(T)": 82.5}, {"member": "BiH2(iBu)", "ωB97M-V": 77.5, "PBE0-D3(BJ)": 87.3, "r²SCAN-D4": 78.6, "ωB97M(2)": 82.9, "CCSD(T)": 81.8}], "agreement": {"margin": 4.0, "all methods": {"on_each_member's_sign": {"agree": 8, "disagree": 0}, "on_each_pair's_order": {"agree": 19, "disagree": 0, "too_close_to_tell": 9}}, "PBE0-D3(BJ) against ωB97M-V": {"on_each_member's_sign": {"agree": 8, "disagree": 0}, "on_each_pair's_order": {"agree": 21, "disagree": 0, "too_close_to_tell": 7}, "mean_difference": 9.62, "mean_absolute_difference_as_percent_of_the_mean_size": 10.8, "mean_absolute_difference_in_changes_between_members_as_percent_of_their_mean_size": 4.5}, "r²SCAN-D4 against ωB97M-V": {"on_each_member's_sign": {"agree": 8, "disagree": 0}, "on_each_pair's_order": {"agree": 22, "disagree": 0, "too_close_to_tell": 6}, "mean_difference": 0.613, "mean_absolute_difference_as_percent_of_the_mean_size": 1.0, "mean_absolute_difference_in_changes_between_members_as_percent_of_their_mean_size": 7.2}, "ωB97M(2) against ωB97M-V": {"on_each_member's_sign": {"agree": 8, "disagree": 0}, "on_each_pair's_order": {"agree": 21, "disagree": 0, "too_close_to_tell": 7}, "mean_difference": 2.6, "mean_absolute_difference_as_percent_of_the_mean_size": 3.3, "mean_absolute_difference_in_changes_between_members_as_percent_of_their_mean_size": 14.5}, "CCSD(T) against ωB97M-V": {"on_each_member's_sign": {"agree": 8, "disagree": 0}, "on_each_pair's_order": {"agree": 21, "disagree": 0, "too_close_to_tell": 7}, "mean_difference": 0.388, "mean_absolute_difference_as_percent_of_the_mean_size": 3.6, "mean_absolute_difference_in_changes_between_members_as_percent_of_their_mean_size": 23.9}}}, {"quantity": "the saddle point's enthalpy over the separate reactants at 298 K, in kJ/mol", "methods_and_checks": ["Single points, in Gaussian bases, on PBE0-D3(BJ) structures, with shared vibrational and spin–orbit terms. CCSD(T) is in a triple-zeta basis, with MP2's correction to quadruple zeta. A member may never have been made. The check that follows covers only the members that are marked as within it. A check on 9 measured activation energies (of β-hydride elimination from alkyls of B, Al and Ga, and of the decay of SiH4, Si2H6 and GeH4) missed its marks, as only 5 gave a saddle in PBE0. With ωB97M-V added for such saddles, 9 of the same cases give one, and ωB97M-V is off by a mean of 10 kJ/mol (6.3%), and most on Si2H6, whose saddle lies under its products. Its changes between like molecules are 83% off, and too few are clear for a verdict."], "members": [{"member": "BH2(iBu)", "note": "It's within the check. PBE0-D3(BJ) gave no saddle here that could be followed down to both sides, so for this barrier the structures and vibrations of the saddle and the reactants are ωB97M-V's. In enthalpy the saddle lies below the separate products, so parting those takes more than this barrier.", "ωB97M-V": 59.5, "PBE0-D3(BJ)": 50.3, "r²SCAN-D4": 44.1, "ωB97M(2)": 62.8, "CCSD(T)": 66.1}, {"member": "AlH2(iBu)", "note": "It's within the check. In enthalpy the saddle lies below the separate products, so parting those takes more than this barrier.", "ωB97M-V": 93.5, "PBE0-D3(BJ)": 85.5, "r²SCAN-D4": 71.9, "ωB97M(2)": 97.7, "CCSD(T)": 98.0}, {"member": "InH2(iBu)", "ωB97M-V": 126.5, "PBE0-D3(BJ)": 121.8, "r²SCAN-D4": 107.2, "ωB97M(2)": 125.9, "CCSD(T)": 127.1}, {"member": "PH2(iBu)", "ωB97M-V": 295.0, "PBE0-D3(BJ)": 275.9, "r²SCAN-D4": 260.0, "ωB97M(2)": 294.5, "CCSD(T)": 283.9}, {"member": "AsH2(iBu)", "ωB97M-V": 269.6, "PBE0-D3(BJ)": 248.3, "r²SCAN-D4": 232.7, "ωB97M(2)": 269.0, "CCSD(T)": 253.5}, {"member": "SbH2(iBu)", "ωB97M-V": 250.7, "PBE0-D3(BJ)": 227.5, "r²SCAN-D4": 212.2, "ωB97M(2)": 248.2, "CCSD(T)": 231.1}, {"member": "BiH2(iBu)", "ωB97M-V": 226.8, "PBE0-D3(BJ)": 205.0, "r²SCAN-D4": 190.2, "ωB97M(2)": 223.9, "CCSD(T)": 206.8}], "agreement": {"margin": 4.0, "all methods": {"on_each_member's_sign": {"agree": 7, "disagree": 0}, "on_each_pair's_order": {"agree": 21, "disagree": 0}}, "PBE0-D3(BJ) against ωB97M-V": {"on_each_member's_sign": {"agree": 7, "disagree": 0}, "on_each_pair's_order": {"agree": 21, "disagree": 0}, "mean_difference": -15.3, "mean_absolute_difference_as_percent_of_the_mean_size": 8.1, "mean_absolute_difference_in_changes_between_members_as_percent_of_their_mean_size": 8.0}, "r²SCAN-D4 against ωB97M-V": {"on_each_member's_sign": {"agree": 7, "disagree": 0}, "on_each_pair's_order": {"agree": 21, "disagree": 0}, "mean_difference": -29.0, "mean_absolute_difference_as_percent_of_the_mean_size": 15.4, "mean_absolute_difference_in_changes_between_members_as_percent_of_their_mean_size": 10.1}, "ωB97M(2) against ωB97M-V": {"on_each_member's_sign": {"agree": 7, "disagree": 0}, "on_each_pair's_order": {"agree": 21, "disagree": 0}, "mean_difference": 0.0571, "mean_absolute_difference_as_percent_of_the_mean_size": 1.1, "mean_absolute_difference_in_changes_between_members_as_percent_of_their_mean_size": 2.8}, "CCSD(T) against ωB97M-V": {"on_each_member's_sign": {"agree": 7, "disagree": 0}, "on_each_pair's_order": {"agree": 21, "disagree": 0}, "mean_difference": -7.87, "mean_absolute_difference_as_percent_of_the_mean_size": 5.9, "mean_absolute_difference_in_changes_between_members_as_percent_of_their_mean_size": 12.2}}}]}